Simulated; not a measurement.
{"formula": "CsCrOsO6", "space_group": "P312", "property": "band gap", "method": {"name": "HSE06, without phonons or spin–orbit coupling, but for the values that name the coupling", "program": "dft", "known_error": "In our tests on 44 magnetic insulators of 3d metals, HSE06 missed the measured gap, mostly an edge of absorption, by 0.7 eV on average, and was usually too wide."}, "notes": ["Whether the gap is direct is judged in the zone of the magnetic cell, which is 4 times as large as the crystal's primitive cell and folds its bands.", "HSE06 can hold up moments and open a false gap in a compound that is really a metal, as many with one d electron or a mixed valence are.", "That is with the moments along c, and is only an estimate, since a magnet's band edges may be other states in the two methods.", "The remaining notes are on the crystal's structure and ground state.", "r²SCAN can choose the wrong magnetic order, or give one to a crystal that really has none."], "caution": "The crystal's structure or ground state is in some doubt; see the notes after the results.", "structure": {"cell": {"a": 5.125, "c": 6.635}, "sites": [["Cs", "1a", 0, 0, 0], ["Cr", "1d", "1/3", "2/3", 0.5], ["Os", "1f", "2/3", "1/3", 0.5], ["O", "6l", 0.3974, 0.0084, 0.6577]], "relaxed_in": "r²SCAN", "starting_structure": "a calculated one from the Alexandria database"}, "values": {"band_gap_eV": 1.2, "gap_type": "indirect", "least_direct_gap_eV": 1.24, "band_gap_with_spin_orbit_eV": 1.13}, "ground_state": {"method": "r²SCAN", "program": "dft", "energy_above_hull_meV_per_atom": 108, "band_gap_eV": 0.31, "band_gap_with_spin_orbit_eV": 0.24, "magnetic_order": "antiferromagnetic", "kind_of_order_is_decided_in_this_method": false}, "notes_on_the_results": {"notes": ["The gap with spin–orbit coupling is HSE06's, less the 0.07 eV that the coupling takes from the gap in r²SCAN on this structure.", "The coupling changes the ground state's gap by at most a third, and on average narrows its direct gaps by under a third of the least one, so the bands are taken not to be inverted by it.", "The remaining notes are on the crystal's structure and ground state.", "The magnetic order is undecided, since the states that were compared may fill their orbitals differently.", "In its magnetic order, a distortion shifts atoms by up to 0.02 Å, which is averaged out in the structure that is given.", "The ground state's band edges weren't searched for again with spin–orbit coupling, so its gap with that may be too wide."]}, "run_times": {"this_property": ["HSE06 single point with band energies (36 atoms, 15 k-points, bands at 9 k-points, spin-polarised): 2.0 min on 32 vCPUs (AMD EPYC)."]}}